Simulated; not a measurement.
{"material": "amorphous SiO₂/largely crystalline HfO₂ with an oxide layer of 75% Gd and 25% Ra", "family": "dipole layers between amorphous silica and largely crystalline hafnia", "design": {"dopant": "Gd", "codopant": "Ra", "share": 25}, "added_cations_1e14_per_cm2": {"Gd": 5.44, "Ra": 1.81}, "method": "Learned potentials made this structure. NEP89 quenched the two films, and PET-MAD relaxed them, and then, with every mass set to 25 u, melted the middle of the stack at 5000 K, held it at 3200 K for 4.5 ps, cooled it to 1400 K in 9 ps and then to 100 K, and relaxed it. r²SCAN in VASP at 420 eV (PAW, Γ point, dipole correction) then relaxed it for up to 12 steps, towards 0.12 eV/Å. Atoms tagged 0 stayed where the potentials put them, and those tagged 2 moved as one body. A threshold shift is the vacuum step of a blank, which is the same stack with a layer of HfO₂, less this stack's. The learned potential is poor for open 4f shells, so it melted Y in place of Gd, and only the DFT relaxation tells the two apart. There Gd is trivalent, with its 4f electrons held in the core, so their levels are left out of the gap. Our DFT code has no PAW file of Eu, Gd or Yb with 4f in the core, so VASP calculated these cells. The undoped ones are our DFT code's.", "check_against_measurements": "This method missed its check: for six elements, differences between mean shifts were 0.32 V off, where 0.25 was allowed and predicting no change gives 0.44. That supports a large change's direction, and not its size. The other quantities are unchecked. Measured with Gd alone, in other stacks: about −0.35 V from a cap of unknown dose, though +0.11 V without the gate's silicon overlayer (Caraveo-Frescas et al., Applied Physics Letters, 2012). No measured shift was compared for Ra.", "limits": "There is no silicon channel, gate metal or fixed charge, and the layer was put at the interface by hand. The potentials have no explicit long-range electrostatics. PET-MAD's energies favour large dipoles more than r²SCAN's do, so it probably exaggerates differences between layers. The slab's free faces can set its gap. The melt's height is fixed by an assumed volume for each oxide, which the added thickness mostly repeats.", "note": "This is one small glass. Its step scatters from glass to glass by 0.6 to 1.2 V, depending on the layer, so only the mean of many is a prediction. A state's shares are of its weight inside VASP's PAW spheres, and another division would give other shares.", "zero_of_the_shifts": "The blank only adds HfO₂ to HfO₂, which should shift nothing, yet its vacuum step lies 0.26 ± 0.05 V from that of the stack with no layer, for an unknown cause. So the zero of these shifts is unsure by about that much, and those from the blank were mostly more negative than the measured ones.", "threshold_shift_of_all_cells_V": {"mean": -0.665, "standard_error": 0.073, "cells": 128, "mean_from_the_stack_with_no_layer": -0.4}, "r2SCAN": {"vacuum_step_hafnia_less_silica_eV": -2.092, "slab_gap_eV": 3.565, "highest_filled_state_shares": {"O": 0.96, "Si": 0.0, "Hf": 0.0, "Ra": 0.0, "Gd": 0.03}, "lowest_empty_state_shares": {"O": 0.16, "Si": 0.0, "Hf": 0.84, "Ra": 0.0, "Gd": 0.0}, "threshold_shift_V": 0.507, "largest_force_left_eV_per_angstrom": 0.199, "dopants": {"Gd": {"effective_coordination_number": 5.07, "oxygen_bond_angstrom": 2.266, "share_of_its_oxygens_on_Si": 0.56, "share_of_its_oxygens_on_Hf": 0.56}, "Ra": {"effective_coordination_number": 7.4, "oxygen_bond_angstrom": 2.949, "share_of_its_oxygens_on_Si": 0.33, "share_of_its_oxygens_on_Hf": 0.73}}, "Si_O_Si_bridges": 40, "oxygens_on_one_Si": 16, "O_O_bonds": 0}, "structure_from_the_learned_potentials": {"cell_angstrom": [10.5, 10.5, 30.0], "elements": "O O Si O O O O Si O O O Si O O O Si O Si Si O O O O O O O Si O Si Si O O O Si O O Si O Si O Si O O O O Si O O Si O Si O O O O Si O O Si O O Si Si O O Si Si O Si Si O O O Hf O Hf O Hf Hf Hf Hf Hf O O O O O Hf O O O O O O O Hf O Hf O Hf O Hf O O Hf O Hf O Hf O O O Hf O O O O Hf O O O O O Hf O Hf Hf O O O Hf O Hf O O O O Hf O Hf O O O O O Ra O O Gd Gd O O O O O Gd Gd O Ra O O Gd Gd", "tags": "0111011001111001111101001101100101010000011001100000110001111011000011011112221212222212111212112221222111221211112221221212112112111111222221211111111111111111111", "positions_angstrom": [[8.967, 6.445, 8.529], [7.845, 8.804, 13.13], [8.908, 4.811, 12.281], [5.017, 6.741, 10.101], [9.405, 0.626, 8.415], [5.855, 7.221, 12.522], [9.381, 4.966, 10.732], [9.169, 3.607, 6.66], [5.308, 5.463, 5.701], [5.665, 2.499, 13.197], [3.433, 9.285, 12.917], [5.805, 5.423, 16.147], [3.449, 6.265, 12.274], [7.286, 8.563, 8.293], [1.901, 3.538, 7.942], [0.049, 0.351, 12.191], [7.235, 0.272, 9.646], [2.057, 4.332, 9.342], [8.804, 10.473, 9.731], [3.006, 9.513, 10.142], [4.008, 9.13, 7.782], [3.639, 4.699, 9.47], [6.119, 5.39, 8.134], [0.86, 5.498, 9.202], [4.675, 5.566, 17.429], [0.575, 1.925, 12.376], [3.455, 10.267, 8.777], [5.694, 0.068, 11.693], [2.769, 10.018, 11.672], [6.698, 5.622, 6.582], [3.082, 10.198, 5.62], [9.318, 0.52, 11.172], [2.336, 0.606, 7.953], [7.451, 7.506, 12.248], [7.866, 4.524, 6.235], [10.098, 0.191, 13.743], [9.377, 0.523, 6.788], [7.292, 7.122, 6.226], [1.704, 3.716, 6.339], [3.676, 7.601, 5.486], [1.979, 0.696, 6.358], [1.126, 9.771, 11.799], [8.347, 6.246, 12.839], [3.804, 6.419, 7.666], [4.608, 0.813, 9.3], [4.323, 10.264, 16.367], [6.146, 2.452, 10.58], [8.884, 2.026, 6.336], [8.414, 7.812, 9.203], [9.402, 3.874, 8.245], [4.685, 5.792, 8.857], [0.396, 0.261, 6.211], [1.797, 3.403, 10.647], [9.901, 4.283, 13.472], [2.661, 4.949, 5.776], [9.754, 5.168, 9.15], [0.123, 4.007, 5.978], [7.839, 3.59, 12.262], [2.116, 2.533, 11.982], [5.572, 4.735, 11.728], [7.715, 7.475, 10.651], [7.172, 8.71, 6.659], [6.266, 3.305, 11.937], [2.92, 1.16, 11.66], [8.358, 9.813, 6.29], [4.127, 9.036, 6.165], [3.829, 6.07, 6.083], [2.122, 2.226, 5.782], [4.887, 6.197, 11.628], [5.875, 0.859, 10.324], [5.762, 9.239, 5.993], [9.449, 8.965, 9.613], [7.672, 1.658, 19.969], [9.155, 0.279, 20.27], [2.211, 8.342, 18.513], [3.796, 9.477, 22.979], [0.295, 5.596, 24.459], [2.043, 1.64, 24.082], [3.676, 3.956, 18.348], [7.292, 4.233, 22.989], [5.697, 2.438, 20.56], [2.045, 6.892, 24.087], [9.034, 5.643, 22.508], [7.296, 8.04, 24.514], [9.032, 0.392, 22.496], [0.294, 8.038, 24.51], [3.953, 8.976, 20.925], [0.294, 4.23, 22.984], [10.282, 8.225, 16.582], [9.224, 3.765, 18.368], [8.634, 8.47, 18.765], [5.547, 8.362, 22.698], [7.611, 9.406, 20.924], [2.043, 5.642, 22.504], [10.421, 1.836, 20.625], [9.754, 2.332, 14.104], [7.292, 2.788, 24.512], [7.294, 9.479, 22.979], [9.041, 3.116, 22.696], [9.087, 3.397, 20.217], [9.043, 8.362, 22.695], [0.293, 9.478, 22.981], [7.289, 0.346, 24.454], [0.327, 4.433, 20.879], [5.104, 7.27, 20.665], [0.048, 6.967, 19.703], [9.04, 1.642, 24.082], [5.542, 3.116, 22.698], [1.607, 5.846, 20.238], [5.546, 5.644, 22.506], [7.01, 6.778, 20.301], [5.434, 3.089, 18.759], [3.273, 7.109, 17.321], [4.868, 7.99, 18.747], [3.796, 0.343, 24.452], [2.046, 3.113, 22.693], [0.294, 2.786, 24.505], [8.718, 7.658, 20.602], [5.541, 0.393, 22.494], [3.795, 8.037, 24.51], [7.228, 3.929, 20.938], [2.044, 8.363, 22.695], [10.406, 9.272, 20.779], [5.546, 6.892, 24.092], [8.006, 1.633, 14.466], [3.667, 9.868, 19.141], [5.542, 1.638, 24.082], [3.136, 3.085, 16.696], [3.618, 6.073, 20.369], [0.286, 0.345, 24.452], [0.183, 8.811, 18.408], [7.415, 9.696, 15.918], [2.253, 1.869, 20.676], [1.981, 2.982, 19.051], [3.794, 3.444, 20.897], [1.901, 0.335, 19.415], [7.291, 5.596, 24.47], [9.043, 6.893, 24.091], [3.791, 2.785, 24.512], [3.794, 4.229, 22.986], [2.041, 0.39, 22.499], [0.029, 2.468, 15.862], [3.794, 5.595, 24.461], [2.139, 5.54, 18.297], [4.161, 1.053, 20.23], [10.382, 5.336, 16.418], [5.236, 10.377, 17.762], [4.393, 8.622, 16.04], [6.353, 0.343, 13.666], [4.274, 3.284, 14.709], [4.818, 0.793, 15.23], [9.994, 0.232, 18.311], [6.944, 6.532, 16.435], [6.19, 3.87, 16.036], [2.84, 0.074, 16.958], [6.736, 8.409, 17.525], [9.115, 9.112, 14.915], [2.675, 3.261, 13.268], [7.426, 1.924, 17.091], [2.285, 6.803, 15.697], [4.829, 5.635, 14.861], [1.339, 1.594, 17.468], [3.653, 7.422, 14.03]]}, "structure_after_r2SCAN": {"cell_angstrom": [10.5, 10.5, 30.0], "elements": "O O Si O O O O Si O O O Si O O O Si O Si Si O O O O O O O Si O Si Si O O O Si O O Si O Si O Si O O O O Si O O Si O Si O O O O Si O O Si O O Si Si O O Si Si O Si Si O O O Hf O Hf O Hf Hf Hf Hf Hf O O O O O Hf O O O O O O O Hf O Hf O Hf O Hf O O Hf O Hf O Hf O O O Hf O O O O Hf O O O O O Hf O Hf Hf O O O Hf O Hf O O O O Hf O Hf O O O O O Ra O O Gd Gd O O O O O Gd Gd O Ra O O Gd Gd", "tags": "0111011001111001111101001101100101010000011001100000110001111011000011011112221212222212111212112221222111221211112221221212112112111111222221211111111111111111111", "positions_angstrom": [[8.967, 6.445, 8.529], [7.786, 8.79, 13.13], [8.768, 4.823, 12.238], [5.016, 6.76, 10.079], [9.405, 0.626, 8.415], [5.763, 7.302, 12.481], [9.245, 4.911, 10.694], [9.169, 3.607, 6.66], [5.308, 5.463, 5.701], [5.327, 2.583, 13.265], [3.526, 9.542, 12.955], [5.029, 5.727, 16.163], [3.276, 6.473, 12.102], [7.286, 8.563, 8.293], [1.901, 3.538, 7.942], [-0.009, 0.381, 12.279], [7.249, 0.371, 9.628], [2.051, 4.347, 9.315], [8.8, 10.477, 9.729], [2.908, 9.624, 10.174], [4.008, 9.13, 7.782], [3.629, 4.701, 9.48], [6.119, 5.39, 8.134], [0.86, 5.498, 9.202], [3.781, 5.88, 17.339], [0.406, 1.99, 12.332], [3.455, 10.267, 8.777], [5.642, 0.021, 11.608], [2.744, 10.173, 11.696], [6.698, 5.622, 6.582], [3.082, 10.198, 5.62], [9.31, 0.447, 11.194], [2.336, 0.606, 7.953], [7.356, 7.537, 12.23], [7.866, 4.524, 6.235], [9.952, 0.369, 13.805], [9.377, 0.523, 6.788], [7.292, 7.122, 6.226], [1.704, 3.716, 6.339], [3.676, 7.601, 5.486], [1.979, 0.696, 6.358], [1.142, 9.814, 12.027], [8.146, 6.203, 12.804], [3.804, 6.419, 7.666], [4.608, 0.813, 9.3], [3.496, 10.551, 16.294], [6.039, 2.482, 10.678], [8.884, 2.026, 6.336], [8.414, 7.812, 9.203], [9.402, 3.874, 8.245], [4.685, 5.792, 8.857], [0.396, 0.261, 6.211], [1.643, 3.374, 10.521], [9.782, 4.312, 13.376], [2.661, 4.949, 5.776], [9.754, 5.168, 9.15], [0.123, 4.007, 5.978], [7.672, 3.558, 12.415], [1.888, 2.644, 11.924], [5.423, 4.806, 11.809], [7.705, 7.504, 10.646], [7.172, 8.71, 6.659], [6.04, 3.341, 12.038], [2.813, 1.31, 11.716], [8.358, 9.813, 6.29], [4.127, 9.036, 6.165], [3.829, 6.07, 6.083], [2.122, 2.226, 5.782], [4.777, 6.304, 11.629], [5.87, 0.891, 10.312], [5.762, 9.239, 5.993], [9.45, 8.967, 9.598], [6.678, 2.053, 19.802], [8.118, 0.658, 20.053], [1.325, 8.649, 18.424], [2.763, 9.909, 22.796], [-0.739, 6.028, 24.275], [1.01, 2.073, 23.899], [2.708, 4.27, 18.182], [6.258, 4.665, 22.806], [4.69, 2.835, 20.377], [1.011, 7.325, 23.904], [8.001, 6.076, 22.324], [6.263, 8.473, 24.33], [7.998, 0.825, 22.312], [-0.74, 8.471, 24.326], [2.961, 9.383, 20.782], [-0.74, 4.662, 22.801], [9.503, 8.618, 16.625], [8.28, 4.115, 18.22], [7.759, 9.039, 18.726], [4.513, 8.795, 22.515], [6.582, 9.824, 20.778], [1.01, 6.074, 22.32], [9.424, 2.206, 20.443], [9.19, 2.366, 13.848], [6.258, 3.22, 24.328], [6.26, 9.911, 22.796], [8.007, 3.549, 22.512], [8.088, 3.774, 20.043], [8.01, 8.795, 22.512], [-0.741, 9.91, 22.797], [6.255, 0.778, 24.27], [-0.687, 4.837, 20.708], [4.121, 7.683, 20.534], [-0.892, 7.42, 19.636], [8.006, 2.074, 23.898], [4.509, 3.548, 22.514], [0.63, 6.231, 20.068], [4.512, 6.077, 22.322], [6.046, 7.253, 20.104], [4.451, 3.41, 18.583], [2.374, 7.432, 17.206], [3.886, 8.337, 18.638], [2.762, 0.775, 24.269], [1.012, 3.546, 22.509], [-0.739, 3.218, 24.321], [7.76, 8.081, 20.466], [4.508, 0.826, 22.31], [2.761, 8.47, 24.326], [6.202, 4.321, 20.768], [1.011, 8.796, 22.512], [9.414, 9.728, 20.682], [4.512, 7.324, 23.908], [7.592, 1.326, 14.299], [2.723, 10.236, 18.992], [4.508, 2.071, 23.899], [2.272, 3.385, 16.53], [2.6, 6.54, 20.323], [-0.748, 0.778, 24.268], [-0.634, 9.272, 18.412], [6.403, 9.831, 15.729], [1.196, 2.223, 20.481], [1.007, 3.293, 18.842], [2.766, 3.856, 20.704], [0.882, 0.608, 19.251], [6.257, 6.028, 24.286], [8.009, 7.326, 23.908], [2.757, 3.218, 24.328], [2.761, 4.662, 22.802], [1.008, 0.823, 22.316], [-0.895, 2.733, 15.682], [2.76, 6.028, 24.278], [1.232, 5.876, 18.171], [3.113, 1.452, 20.051], [9.52, 5.673, 16.094], [4.372, 10.696, 17.702], [3.528, 8.91, 15.972], [5.558, 0.288, 13.702], [3.74, 3.432, 14.704], [3.993, 1.106, 15.186], [9.035, 0.664, 18.128], [6.175, 6.787, 16.516], [5.472, 4.193, 16.024], [2.002, 0.364, 16.872], [5.86, 8.702, 17.498], [8.44, 9.669, 14.972], [2.367, 3.562, 13.096], [6.699, 2.151, 16.926], [1.467, 7.093, 15.545], [4.143, 5.957, 14.819], [0.442, 1.92, 17.234], [2.953, 7.572, 13.906]]}, "run_times": ["melt and quench of 2 cells with the learned potential PET-MAD, 64 runs (163 atoms): 2,218 to 5,334 s each on 4 vCPUs (AMD EPYC, Intel Xeon).", "r²SCAN relaxation in VASP, 128 runs (163 atoms): 1,166 to 4,806 s each on 16 vCPUs (AMD EPYC, Intel Xeon).", "HSE06 single point in VASP, 4 runs (163 atoms): 1,309 to 2,585 s each on 16 vCPUs (AMD EPYC, Intel Xeon)."]}